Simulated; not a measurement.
{"formula": "Mg2Zn3SeS4", "space_group": "I-4m2", "property": "point defect", "of": {"defect": "Al on Zn's site", "site": ["Zn", "2a", 0, 0, 0]}, "method": {"name": "DD-RSH-CAM supercell at one k-point, with the atoms held where r²SCAN left them after a search in PBEsol, and corrected for its size", "program": "VASP 6.6.1, with our DFT code for the band gap and the permittivities, and pydefect 0.10.1 for the correction", "known_error": "Seventeen donors' levels were 0.19 eV from measured ones on average, but the six deeper than 0.1 eV were 0.4 off and the worst 1.7."}, "notes": ["Charges from +1 to −1 were calculated, in a supercell of 90 atoms whose images lie 11.7 Å apart. There, at one mean-value k-point, away from Γ, VASP relaxed twelve defect structures with PBEsol, and then, with r²SCAN, the best at each charge that the defect held. A relaxation stops, often at its first step in the second functional, once it is predicted to gain under 4 meV more in the first or 8 meV in the second, and that gain is counted. One that runs out of steps may have up to 50 meV left. The size correction (after Kumagai and Oba) uses a static permittivity of 7.5 to 7.9 by axis. Of two sites it is on the one that is lowest at a charge of +1, by 0.01 eV in PBEsol. Its other charges were started only there, and on another site its levels may differ.", "Only the nearest neighbours are listed, so longer bonds may be left out.", "A shallow level's depth isn't the hybrid's own, since the model takes its mass and permittivity from the study in r²SCAN.", "The remaining notes are on the crystal's structure and ground state.", "The gap in r²SCAN is typically 20 to 30% too narrow, by our tests."], "values": {"host_band_gap_eV": 4.25, "stable_charges": [1, 0], "transition_levels": [{"charges": "+1/0", "above_valence_band_eV": 4.2, "below_conduction_band_eV": 0.05, "kind": "shallow donor"}]}, "structure": {"cell": {"a": 3.917, "c": 27.898}, "sites": [["Mg", "4e", 0, 0, 0.1925], ["Zn", "2a", 0, 0, 0], ["Zn", "4e", 0, 0, 0.4066], ["Se", "2c", 0, 0.5, 0.25], ["S", "4f", 0, 0.5, 0.0467], ["S", "4f", 0, 0.5, 0.6403]], "relaxed_in": "r²SCAN", "starting_structure": "a calculated one, made by putting other elements into a structure from the Materials Project or the Crystallography Open Database and relaxing it with the learned potential PET-OMat"}, "ground_state": {"method": "r²SCAN", "program": "our DFT code", "energy_above_hull_meV_per_atom": 41, "magnetic_order": "none"}, "notes_on_the_results": {"notes": ["VASP then ran DD-RSH-CAM on three of the defect's structures and on the perfect cell, with the atoms held. Those are the states that were stable in r²SCAN or might become so, and the hybrid hasn't tested any other charge. The valence-band top is the perfect cell's highest level, moved by r²SCAN's step from its k-point to the true top, and the gap of 4.3 eV is DD-RSH-CAM's by our DFT code. DD-RSH-CAM's share of exact exchange falls from 100% at short range to 21% at long range, which is the inverse of the crystal's electronic permittivity, and is half way between at 0.4 Å.", "As the Fermi level rises through the gap, the defect's charge goes from +1 to 0. (+1/0) is shallow: no deeper state of its electron was found, and a hydrogen-like model with a calculated band mass of 0.23 free-electron masses binds it by roughly 0.051 eV. No negative state was found to be stable in the gap (though the crossing (+1/−1) lies only 0.19 eV inside the conduction band).", "Counting from the valence-band top, the study from r²SCAN's energies, in HSE06's gap of 3.5 eV, has (+1/0) shallow, about 0.051 eV from the conduction-band bottom by a hydrogen-like model.", "At a charge of +1, it has 4 S at 2.28 Å, where Zn had 4 S at 2.35 Å.", "In DD-RSH-CAM some of the charge is in a band at a charge of 0, so that state is left out.", "These further numbers aren't settled. A state at a charge of 0 isn't counted, since some of the charge is in a band. If it is counted, then by DD-RSH-CAM's own states, at +1, 0 and −1, (+1/0) lies 0.23 eV inside the conduction band. The energy of so spread an electron depends on the cell. At its one k-point, the perfect crystal's lowest empty level lies 0.77 eV above the conduction-band bottom, and the electron gains up to 0.30 eV by exchange with itself."]}, "run_times": {"this_property": ["Our DFT code, r²SCAN DFPT permittivity and Born charges with their ground state (10 atoms, 81 k-points, further k-points of its own for the field's response): 20 s on 16 vCPUs (AMD EPYC).", "Our DFT code, RPA@r²SCAN dielectric matrix at one q-point with its ground state (10 atoms, 9 k-points, 893 empty bands, 150 eV screening cutoff): 32 s on 16 vCPUs (AMD EPYC).", "Our DFT code, DD-RSH-CAM single point (10 atoms, 49 k-points): 41 s on 16 vCPUs (AMD EPYC).", "Our DFT code, DD-RSH-CAM's screened stand-in single point with band energies (10 atoms, 49 k-points, bands at 2 k-points): 58 s on 16 vCPUs (AMD EPYC).", "Our DFT code, r²SCAN single point (10 atoms, 49 k-points): 7 s on 4 vCPUs (AMD EPYC).", "Our DFT code, HSE06 single point with band energies (10 atoms, 49 k-points, bands at 2 k-points): 62 s on 16 vCPUs (AMD EPYC).", "Our DFT code, r²SCAN single point with band energies (10 atoms, 144 k-points, bands at 4 k-points): 10 s on 4 vCPUs (AMD EPYC).", "Our DFT code, r²SCAN DFPT Γ-point phonons, permittivity and Born charges with their ground state (10 atoms, 81 k-points, further k-points of its own for the field's response): 51 s on 4 vCPUs (AMD EPYC 9R45).", "pydefect, finite-size charge corrections, 13 runs: 2 to 3 s each on 4 vCPUs (AMD EPYC), summing to 34 s.", "Its runs, timed or not, include those on the perfect crystal, and the semilocal search for the defect's structures."]}}